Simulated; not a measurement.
{"formula": "NaCrGe2Cl8", "space_group": "P-1", "property": "refractive index and optical absorption", "method": {"name": "r²SCAN+U+rVV10 by independent particles, moved to HSE06's gap, without excitons, local fields, phonons or spin–orbit coupling", "program": "dft", "known_error": "We have no test on magnets, and in our tests on 54 other crystals with direct gaps over 1.2 eV, it missed the refractive index measured below the gap by 3% on average."}, "notes": ["In a magnet one shift for all transitions is crude, and those within an ion's own shell, which colour many such crystals, are missing. Local fields would lower the index and the absorption most for light polarised perpendicular to its layers. In our tests on four layered semiconductors, that index less the one within the layers was 0.2 to 0.6 too high, so a large birefringence may be half the real one, and a small one many times too small or of the wrong sign.", "The onsets share the error of HSE06's gap. In our tests on 44 magnetic insulators of 3d metals, HSE06 missed the measured gap, mostly an edge of absorption, by 0.7 eV on average, and was usually too wide.", "Coordinates of k are in the reciprocal axes of the conventional cell.", "The remaining notes are on the crystal's structure and ground state.", "In our tests on five chlorides and bromides, the gap in r²SCAN with a U was up to 1.5 eV too narrow.", "r²SCAN+U+rVV10 can choose the wrong magnetic order, or give one to a crystal that really has none."], "caution": "The crystal's structure or ground state is in some doubt; see the notes after the results.", "structure": {"cell": {"a": 5.836, "b": 6.762, "c": 7.53, "alpha": 94.75, "beta": 98.43, "gamma": 94.09}, "sites": [["Na", "1a", 0, 0, 0], ["Cr", "1b", 0, 0, 0.5], ["Ge", "2i", 0.4788, 0.5961, 0.2653], ["Cl", "2i", 0.1751, 0.7019, 0.4378], ["Cl", "2i", 0.2191, 0.1745, 0.3198], ["Cl", "2i", 0.2604, 0.643, -0.0038], ["Cl", "2i", 0.2961, 0.0848, 0.7537]], "relaxed_in": "r²SCAN+U+rVV10 (U = 1 eV on Cr)", "starting_structure": "a calculated one from the Alexandria database"}, "values": {"refractive_index_at_long_wavelengths": 2.01, "electronic_permittivity": 4.03, "refractive_index_at_589_nm": 2.1, "refractive_index_at_589_nm_by_polarisation": {"at 39° from c": 2.01, "at 25° from b": 2.09, "at 38° from a": 2.19}, "birefringence_at_long_wavelengths": 0.126, "birefringence_at_589_nm": 0.185, "abbe_number": 12, "onset_of_direct_absorption_at_1_per_μm_eV": 3.0, "onset_above_band_gap_eV": 0.0, "onset_of_direct_absorption_at_10_per_μm_eV": 3.13, "direct_absorption_at_589_nm_per_μm": 0, "efficiency_of_an_ideal_solar_cell_0.5_μm_thick_by_direct_absorption_percent": 4.6}, "ground_state": {"method": "r²SCAN+U+rVV10", "program": "dft", "energy_above_hull_meV_per_atom": 52, "magnetic_order": "ferromagnetic", "kind_of_order_is_decided_in_this_method": false}, "notes_on_the_results": {"notes": ["Every transition is moved up by 0.83 eV, which makes the least direct gap 3.00 eV, as in HSE06. That is also its band gap, to within 0.02 eV.", "The transition across r²SCAN+U+rVV10's least direct gap, at the zone-boundary point k = (0, 0.5, 0), is weak: its Kane energy 2|p|²/m is 0.60 eV, as a mean over polarisations. The first transition at that point whose mean Kane energy is 1 eV or more lies 1.24 eV higher.", "Some polarisation reaches 1 per μm at 3.00 eV, and at 3.37 eV all of them do, a spread of 0.38 eV. The first polarisation lies at 36° from a and the last at 51° from c, 83° apart.", "Up to 10 eV, the mean ε₂, smoothed by 0.1 eV, has peaks of 1.2 at 3.5 eV, 2.9 at 4.6 eV and 5.4 at 5.9 eV.", "Sunlight (AM1.5G) offers 1.9 mA/cm² above the band gap of 2.99 eV, of which a film 500 nm thick on a mirror, with no reflection at its front, absorbs 1.8. With only the radiative loss of a perfect absorber with that gap, a film's efficiency would be 4.6%.", "The remaining notes are on the crystal's structure and ground state.", "The magnetic order is undecided, since the lowest states are too close to rank with confidence."]}, "run_times": {"this_property": ["HSE06 single point with band energies (12 atoms, 30 k-points, bands at 9 k-points, spin-polarised): 68 s on 16 vCPUs (Intel Xeon).", "r²SCAN+U+rVV10 single point with independent-particle optics (12 atoms, 144 k-points, 114 bands, k·p interpolation between the k-points, spin-polarised): 69 s on 16 vCPUs (Intel Xeon).", "r²SCAN+U+rVV10 single point with independent-particle optics (12 atoms, 144 k-points, 1 k-point for the optics, 27 empty bands, spin-polarised): 47 s on 16 vCPUs (AMD EPYC).", "Together these used 49 vCPU-minutes."]}}